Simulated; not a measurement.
{"what": "Modifying a surface, as before an etch: added F, on bare Mo(211)", "coverage": "1 F atom in the cell, which is 1.0 per nm², or 1/8 for each (1×1) cell of the unreconstructed face", "series": "The coverage changes, through 1, 2, 4, 6, 8, 12, 16 and 24 in the cell.", "method": "Plane-wave PAW DFT in our DFT code, with a smooth cutoff centred on 570 eV, a shifted 3×4 mesh, a dipole correction, and Gaussian smearing of 0.2 eV, extrapolated to zero. Slabs and gases were relaxed in r²SCAN+rVV10. RPBE and rev-vdW-DF2 are single points on the r²SCAN+rVV10 structures and lattice, and of those only rev-vdW-DF2 has dispersion. The cell keeps the untreated lattice, so a modified layer can be strained. Energies have no zero-point, thermal or spin–orbit terms, and none is a barrier. Each slab's energy had a search for lower electronic states, spin-polarised ones included. Each gas is the lowest of a few shapes, in each functional's own lowest spin, which needn't be the measured ground state.", "starting_surface": "Mo₆₄, over 96.8 Å². The slab was cut from the bulk crystal, with 8 atomic layers. The lowest 3 are held at the bulk's places.", "search": "Basin hopping with short anneals, on the learned potentials PET-MAD-XS and PET-MAD-S (1.6), which have no spin, tried 4,300 structures, with the added atoms on the surface, in its bonds and beneath it. The lowest structures with other added elements were also tried here, first on a learned potential. The surface's own atoms could move, but none was added or lost. A structure didn't count if a molecule had come off, if two like added atoms had bonded, if one lay among the held atoms, or if it stood over 6 Å above the starting top. DFT calculated 2 of them and relaxed 1, with PET-MAD-S choosing the optimiser's steps. The lowest in this cell needn't be the real surface's form, nor one that it can reach.", "known_errors": "This kind's check against measurements passed for structures, and missed for energies and levels. In r²SCAN+rVV10, 25 bond lengths of adatoms on metals, Si and Ge were off by a mean 1.3% (0.03 Å), and the commonest site was right in all 30 layers, though for I on Ni(100) the lowest structure was a rebuilt one, and not the measured overlayer. It overbound H, O, Cl and I on metals by a mean 12% of the bond to the free atom (0.41 eV in 14 cases, against a mark of 8%), and by 28% in the four with a halogen. On those 14, rev-vdW-DF2 erred by 12% and RPBE by 5%. They take the lowest calculated coverage, which can be below the measured one. In r²SCAN+rVV10, eight changes of a work function, ionisation energy or electron affinity were off by a mean 38% (0.51 eV, against a mark of 25%), and 11 of 12 measured signs were right. The largest error was 87% (2.6 eV), for O on diamond, where the search found a rebuilt layer that the real surface needn't have. Against nine measured enthalpies of reactions among main-group gases, the bare electronic energies were off by a mean 2% (0.16 eV) in r²SCAN+rVV10, 8% in RPBE, 5% in rev-vdW-DF2 and 2% in HSE06. Against four of tungsten's fluorides, which also lack spin–orbit coupling, r²SCAN+rVV10 overbound by a mean 7% (0.9 eV). Removal energies haven't been checked against measurements, and aren't etch rates. They can jump by several eV between coverages, with how well the hole heals. Of about 1,600 whose remaining atoms another calculation also reached, a fifth were over 10% lower with the rest in its lowest known form. RPBE's removal energies can be far below the others'. In one test each on Si, TiN and HfO₂, relaxing the slabs in RPBE at its own volume raised them by 1, 5 and 19% (up to 0.65 eV), which closed under a fifth of that difference. A second search, twice as hard and from another seed, ended over 0.05 eV a cell above or below the first in 3 of 78 plain overlayers, and in 33 of 76 rebuilt layers. Those 33 differed by a median 3% of the mean reaction energy (0.04 eV), and four by over 10%. On the same structures and one k-point, VASP differed from our DFT code by a mean 0.7% in both 173 reaction energies (0.01 eV) and 100 removal energies (0.03 eV).", "doubts": ["Some of these results are doubtful; see the notes after them."], "lowest_structure_in_r²SCAN+rVV10": "The added atoms lie on the surface, and break none of its back bonds.", "reaction_energies_eV (negative is downhill)": [{"reaction": "1/2 F₂(g) → F(surface)", "mean_from_the_starting_surface": {"r²SCAN+rVV10": -4.91, "RPBE": -4.36, "rev-vdW-DF2": -4.63}, "methods_on_its_sign": "they agree"}, {"reaction": "F(g) → F(surface)", "mean_from_the_starting_surface": {"r²SCAN+rVV10": -5.78, "RPBE": -5.34, "rev-vdW-DF2": -5.81}, "methods_on_its_sign": "they agree"}, {"reaction": "HF(g) → F(surface) + 1/2 H₂(g)", "mean_from_the_starting_surface": {"r²SCAN+rVV10": -2.1, "RPBE": -1.66, "rev-vdW-DF2": -1.92}, "methods_on_its_sign": "they agree"}], "taking_off_an_atom": {"about": "The energy to take one atom of the surface into the gas, alone or with ligands from within 5 Å. PET-MAD-S ranked up to 12 unlike atoms that have enough within that reach, mostly with only their own and the nearest others, and DFT relaxed what the easiest of those left behind. That had no further search, so each value is an upper bound on its reaction's energy in this cell. A lone atom was taken from a modified site. Bonds and moves are net changes, since a like atom can drop into the hole. Only these products were tried.", "from_this_surface": [{"leaves_as": "Mo(g)", "its_unpaired_electrons_in_r²SCAN+rVV10": 6, "energy_eV": {"r²SCAN+rVV10": 7.18, "RPBE": 6.5, "rev-vdW-DF2": 7.77}, "methods_on_the_sign": "they agree", "bonds_cut": {"Mo–Mo": 5, "Mo–F": 1}, "atoms_tried": 2, "largest_move_of_the_rest_Å": 0.44, "doubts": ["Some of these results are doubtful; see the notes after them."], "notes_on_the_results": {"doubts": ["It's magnetic in r²SCAN+rVV10 (1.5 μB over all atoms) but hardly or not at all in RPBE, so that may be r²SCAN's known excess of magnetism.", "In r²SCAN+rVV10 the program warned of: unconfirmed state.", "In RPBE the program warned of: unconfirmed state.", "In rev-vdW-DF2 the program warned of: unconfirmed state."]}}], "from_the_starting_surface": [{"leaves_as": "Mo(g)", "its_unpaired_electrons_in_r²SCAN+rVV10": 6, "energy_eV": {"r²SCAN+rVV10": 7.0, "RPBE": 6.47, "rev-vdW-DF2": 7.65}, "methods_on_the_sign": "they agree", "bonds_cut": {"Mo–Mo": 5}, "atoms_tried": 3, "largest_move_of_the_rest_Å": 0.06, "doubts": ["Some of these results are doubtful; see the notes after them."], "notes_on_the_results": {"doubts": ["It's magnetic in r²SCAN+rVV10 (1.6 μB over all atoms) but hardly or not at all in RPBE, so that may be r²SCAN's known excess of magnetism.", "In r²SCAN+rVV10 the program warned of: unconfirmed state.", "In RPBE the program warned of: unconfirmed state.", "In rev-vdW-DF2 the program warned of: unconfirmed state."]}}]}, "the_modified_layer": {"about": "All in r²SCAN+rVV10, as means over each group. For the surface's own atoms, two numbers are the values before and after the modification. Bonds are judged by distance. A back bond joins two of the starting surface's atoms, other than H and terminal groups, and counts as broken once it's 25% longer or another atom has gone into it. ICOHP (more negative for a stronger covalent bond, and not a bond energy) and the bond order ICOBI come from our DFT code's own, still provisional projection, and compare only between bonds of the same elements. Bader's charges are left out where their basins are in doubt. Löwdin's depend on the projection, and show only trends.", "added_atoms": [{"atoms": "1 F, bonded to 2 Mo", "height_over_those_Å": 1.57, "Bader_charge_e": -0.73, "Löwdin_charge_e": -0.5, "F–Mo": {"length_Å": 2.094, "ICOHP_eV": -2.82, "ICOBI": 0.31}}], "lowest_and_highest_added_atom_over_the_starting_top_Å": [1.64, 1.64], "mean_distance_to_the_nearest_like_added_atom_Å": {"F": 8.89}, "the_surface's_atoms": [{"atoms": "2 Mo, bonded to 1 F of the added atoms", "rise_Å": 0.07, "Bader_charge_e": [-0.16, 0.2], "change_of_Löwdin_charge_e": 0.25, "back_bonds_an_atom": {"before": 5.0, "kept": 5.0}, "kept_back_bonds": {"to": "Mo", "length_Å": [2.644, 2.666], "ICOHP_eV": [-2.58, -2.38], "ICOBI": [0.743, 0.685]}}], "broken_back_bonds_in_the_cell": 0, "the_cell's_net_and_summed_absolute_moments_μB": {"before": [0.0, 1.5], "after": [0.24, 1.6], "note": "1.3 of that last sum lies on the held atoms at the slab's back, and not in the modified layer."}}, "levels_eV": {"work_function_before_and_after": {"r²SCAN+rVV10": [4.2, 4.35], "RPBE": [3.93, 4.09], "rev-vdW-DF2": [4.35, 4.51]}, "its_change": {"r²SCAN+rVV10": 0.16, "RPBE": 0.16, "rev-vdW-DF2": 0.16}}, "other_structures": {"others_that_r²SCAN+rVV10_relaxed_to_within_0.01_to_0.2_eV_a_cell": 0}, "structure": {"about": "Relaxed in r²SCAN+rVV10, in Cartesian Å, and without its 32 deepest atoms.", "cell": [[10.891, 0.0, 0.0], [0.0, 8.893, 0.0], [0.0, 0.0, 28.0]], "added": ["F 10.44 4.44 12.42"], "others": ["Mo 9.03 4.45 10.87", "Mo 0.91 4.45 10.84", "Mo 6.40 4.45 10.79", "Mo 3.58 4.45 10.79", "Mo 3.60 0.00 10.77", "Mo 6.33 8.89 10.77", "Mo 0.87 0.00 10.77", "Mo 9.06 0.00 10.76", "Mo 1.80 6.66 9.71", "Mo 1.80 2.23 9.71", "Mo 4.52 6.66 9.71", "Mo 4.52 2.24 9.71", "Mo 7.26 2.24 9.71", "Mo 7.26 6.65 9.71", "Mo 9.96 2.23 9.69", "Mo 9.96 6.66 9.69", "Mo 0.05 4.45 8.43", "Mo 5.51 0.00 8.42", "Mo 5.51 4.45 8.41", "Mo 2.78 4.45 8.41", "Mo 2.79 0.00 8.41", "Mo 8.23 0.00 8.41", "Mo 0.07 0.00 8.40", "Mo 8.20 4.45 8.38", "Mo 9.10 2.23 7.15", "Mo 9.10 6.67 7.15", "Mo 0.94 6.66 7.15", "Mo 0.94 2.23 7.15", "Mo 3.66 2.22 7.15", "Mo 3.66 6.67 7.15", "Mo 6.38 2.22 7.15", "Mo 6.38 6.67 7.15"]}, "notes_on_the_results": {"doubts": ["It's magnetic in r²SCAN+rVV10 (1.6 μB over all atoms) but hardly or not at all in RPBE, so that may be r²SCAN's known excess of magnetism.", "Of the starting surface: It's magnetic in r²SCAN+rVV10 (1.5 μB over all atoms) but hardly or not at all in RPBE, so that may be r²SCAN's known excess of magnetism."]}, "run_times": ["r²SCAN+rVV10 relaxation of the starting surface in our DFT code, with other functionals' single points (64 atoms): 2,673 s on 32 vCPUs (AMD EPYC).", "r²SCAN+rVV10 relaxations of a gas in our DFT code, with other functionals' single points, 5 runs (1 to 2 atoms): 29 to 1,851 s each on 8 vCPUs (AMD EPYC).", "relaxations with the treatment undone, on the learned potential PET-MAD-S (1.6): 41 s on 32 vCPUs (AMD EPYC 9755).", "r²SCAN+rVV10 relaxations of the surfaces that products leave behind, in our DFT code, with other functionals' single points, 2 runs (63 to 64 atoms): 2,198 to 8,989 s each on 32 vCPUs (AMD EPYC, Intel Xeon).", "basin hopping on the learned potentials PET-MAD-XS and PET-MAD-S (1.6), 2 runs (65 atoms): 508 to 529 s each on 16 vCPUs (AMD EPYC, Intel Xeon).", "r²SCAN+rVV10 relaxations of a coverage's candidates in our DFT code, with other functionals' single points (65 atoms): 6,646 s on 32 vCPUs (Intel Xeon).", "relaxations with a learned potential, and not DFT (65 atoms): 1 s on one shared H100."]}